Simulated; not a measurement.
{"formula": "LiSrAlF6", "space_group": "P-31c", "property": "the elastic constants, and the bulk, shear and Young's moduli, in a hybrid", "method": {"name": "small strains in a hybrid, starting from the crystal as relaxed in B3LYP", "program": "dft", "run_in": "B3LYP", "as_run": ["The DFT code strained the relaxed crystal in B3LYP. Its stresses are corrected for a coarse k-mesh by runs of r²SCAN."], "in_general": "The crystal is strained slightly along each independent direction, in the hybrid that relaxed it and its own magnetic order. Each cell's atoms are relaxed on a coarse k-mesh, and r²SCAN's change of stress on a fine one corrects for that, except in a magnetic or correlated insulator, or where a strain nearly closes r²SCAN's gap. The moduli are Hill's means at 0 K. The DFT code relaxes the crystal and each strained cell's atoms, and gives the stresses. Our own scripts combine them and fit the constants."}, "notes": ["The DFT code strained the relaxed crystal in B3LYP. Its stresses are corrected for a coarse k-mesh by runs of r²SCAN."], "values": {"bulk_modulus_in_GPa": 61, "shear_modulus_in_GPa": 31, "Young's_modulus_in_GPa": 80}, "structure": {"cell": {"a": 5.121, "c": 10.35}, "sites": [["Li", "2c", "1/3", "2/3", 0.25], ["Sr", "2b", 0, 0, 0], ["Al", "2d", "2/3", "1/3", 0.25], ["F", "12i", 0.0314, 0.3867, 0.6495]], "relaxed_in": "B3LYP", "starting_structure": "a calculated one from the Materials Project"}, "notes_on_the_results": {"notes": ["Elastic constants in GPa (atoms relaxed under strains of about 1%, x along a and y in the plane of a and b): C₁₁ = 100, C₁₂ = 36.5, C₁₃ = 44.0, C₃₃ = 102, C₄₄ = 42.5, C₁₅ = 18.4.", "A polycrystal, by Hill's mean: bulk modulus 61.2 GPa, shear modulus 31.3 GPa, Young's modulus 80.2 GPa, Poisson's ratio 0.28.", "Held at B3LYP's lattice and not its own, and with its atoms relaxed, r²SCAN gives a bulk modulus of 57.4 GPa and a shear modulus of 30.5 GPa."]}, "run_times": {"this_calculation": ["r²SCAN relaxation in a fixed cell for the elastic constants, 5 runs (18 atoms, 108 k-points): from 8 s to 21 s (both of those: 4 steps) on 16 vCPUs, summing to 76 s.", "B3LYP relaxation in a fixed cell for the elastic constants, 4 runs (18 atoms, 18 k-points, 2 steps): 11 to 12 s each on 16 vCPUs, summing to 45 s.", "r²SCAN single point for the elastic constants, 8 runs (18 atoms): from 10 s (18 k-points) to 21 s (108 k-points) on 4 vCPUs (Intel Xeon), summing to 2.0 min.", "Together these used 40 vCPU-minutes."]}}